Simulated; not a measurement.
{"formula": "FePO4·2H2O", "space_group": "P2_1/c", "property": "infrared spectrum", "method": {"name": "r²SCAN+U (U = 2.5 eV on Fe), from the harmonic vibrations at Γ and the Born charges, with those charges from Berry phases, and with the electronic permittivity in HSE06", "program": "dft", "known_error": "In our tests of r²SCAN on 200 measured infrared and Raman lines of 41 crystals, half of the frequencies were within 1.6% and nine in ten within 7%, soft ones worst, but no intensity was compared with a measurement; none of those tests was on a magnet."}, "notes": ["In our tests HSE06's electronic permittivity was 5% below the measured one in MnO, and 7 to 25% below PBEsol+U's in four oxides.", "By symmetry, the optical modes are 36Ag + 36Bg, seen in Raman spectra alone; and 35Au + 34Bu, seen in infrared spectra alone.", "Only a few kinds of bond are examined in naming a mode's motion, so it may also stretch others.", "The lines are at their harmonic, transverse frequencies. Stability away from Γ wasn't calculated. Intensities are areas, averaged over directions and for a mole of the formula as it's written. A relative one has the largest as 100, and is null where symmetry forbids the line. Brackets give the direction of the field that is absorbed. Only the main shares of the kinetic energy are given.", "The remaining notes are on the crystal's structure and ground state.", "In our tests on oxides, the gap in r²SCAN with a U missed measured ones by 0.5 eV on average, and was about as often too wide as too narrow.", "r²SCAN+U can choose the wrong magnetic order, or give one to a crystal that really has none."], "caution": "Some of these results are doubtful; see the notes after them.", "structure": {"cell": {"a": 5.26, "b": 10.019, "c": 9.917, "beta": 119.45}, "sites": [["Fe", "4e", 0.1245, 0.1749, 0.2097], ["H", "4e", 0.0898, 0.0372, 0.7471], ["H", "4e", 0.3483, 0.1567, 0.519], ["H", "4e", 0.3618, 0.5582, 0.2958], ["H", "4e", 0.4072, 0.6846, 0.0239], ["P", "4e", 0.2625, 0.6432, 0.673], ["O", "4e", 0.0591, 0.6721, 0.7402], ["O", "4e", 0.1438, 0.7081, 0.5124], ["O", "4e", 0.1488, 0.5575, 0.2506], ["O", "4e", 0.2869, 0.0093, 0.1632], ["O", "4e", 0.4036, 0.1398, 0.4399], ["O", "4e", 0.4342, 0.2038, 0.7181]], "relaxed_in": "r²SCAN+U (U = 2.5 eV on Fe)", "starting_structure": "a measured one from the Crystallography Open Database"}, "values": {"infrared_active_lines": 69, "strongest_line_cm-1": 3144, "its_intensity_km_per_mol": 2107, "total_intensity_km_per_mol": 14467, "highest_polar_longitudinal_frequency_cm-1": 3547, "lines": [{"frequency_cm-1": 51, "symmetry": "Ag", "relative_intensity": null, "raman_active": true, "kinetic_energy": "O 59%, Fe 32%"}, {"frequency_cm-1": 86, "symmetry": "Ag", "relative_intensity": null, "raman_active": true, "kinetic_energy": "O 60%, Fe 21%, P 17%", "motion": "shifts PO₄ groups"}, {"frequency_cm-1": 87, "symmetry": "Ag", "relative_intensity": null, "raman_active": true, "kinetic_energy": "O 56%, Fe 28%"}, {"frequency_cm-1": 88, "symmetry": "Bg", "relative_intensity": null, "raman_active": true, "kinetic_energy": "O 49%, Fe 34%, P 15%"}, {"frequency_cm-1": 96, "symmetry": "Bu (⊥ b)", "relative_intensity": 1, "raman_active": false, "kinetic_energy": "O 92%"}, {"frequency_cm-1": 105, "symmetry": "Au (∥ b)", "relative_intensity": 0, "raman_active": false, "kinetic_energy": "O 82%", "motion": "shifts H₂O groups"}, {"frequency_cm-1": 113, "symmetry": "Bg", "relative_intensity": null, "raman_active": true, "kinetic_energy": "O 86%", "motion": "shifts H₂O groups"}, {"frequency_cm-1": 127, "symmetry": "Ag", "relative_intensity": null, "raman_active": true, "kinetic_energy": "O 80%"}, {"frequency_cm-1": 127, "symmetry": "Au (∥ b)", "relative_intensity": 0, "raman_active": false, "kinetic_energy": "O 57%, Fe 28%"}, {"frequency_cm-1": 136, "symmetry": "Bu (⊥ b)", "relative_intensity": 0, "raman_active": false, "kinetic_energy": "O 91%", "motion": "shifts H₂O groups"}, {"frequency_cm-1": 147, "symmetry": "Au (∥ b)", "relative_intensity": 0, "raman_active": false, "kinetic_energy": "O 86%", "motion": "shifts H₂O groups"}, {"frequency_cm-1": 151, "symmetry": "Ag", "relative_intensity": null, "raman_active": true, "kinetic_energy": "O 70%, Fe 21%"}, {"frequency_cm-1": 154, "symmetry": "Bg", "relative_intensity": null, "raman_active": true, "kinetic_energy": "O 84%"}, {"frequency_cm-1": 171, "symmetry": "Au (∥ b)", "relative_intensity": 0, "raman_active": false, "kinetic_energy": "O 75%, Fe 17%"}, {"frequency_cm-1": 183, "symmetry": "Bg", "relative_intensity": null, "raman_active": true, "kinetic_energy": "O 75%"}, {"frequency_cm-1": 184, "symmetry": "Ag", "relative_intensity": null, "raman_active": true, "kinetic_energy": "O 90%", "motion": "turns PO₄ groups"}, {"frequency_cm-1": 187, "symmetry": "Bg", "relative_intensity": null, "raman_active": true, "kinetic_energy": "O 77%"}, {"frequency_cm-1": 190, "symmetry": "Ag", "relative_intensity": null, "raman_active": true, "kinetic_energy": "O 62%, Fe 31%"}, {"frequency_cm-1": 190, "symmetry": "Au (∥ b)", "relative_intensity": 0, "raman_active": false, "kinetic_energy": "O 53%, Fe 40%"}, {"frequency_cm-1": 192, "symmetry": "Bu (⊥ b)", "relative_intensity": 0, "raman_active": false, "kinetic_energy": "O 92%"}, {"frequency_cm-1": 196, "symmetry": "Bg", "relative_intensity": null, "raman_active": true, "kinetic_energy": "O 61%, Fe 25%"}, {"frequency_cm-1": 199, "symmetry": "Bu (⊥ b)", "relative_intensity": 1, "raman_active": false, "kinetic_energy": "O 79%"}, {"frequency_cm-1": 208, "symmetry": "Bg", "relative_intensity": null, "raman_active": true, "kinetic_energy": "O 62%, Fe 31%"}, {"frequency_cm-1": 211, "symmetry": "Au (∥ b)", "relative_intensity": 0, "raman_active": false, "kinetic_energy": "O 65%, Fe 26%"}, {"frequency_cm-1": 213, "symmetry": "Bu (⊥ b)", "relative_intensity": 1, "raman_active": false, "kinetic_energy": "O 57%, Fe 39%"}, {"frequency_cm-1": 222, "symmetry": "Ag", "relative_intensity": null, "raman_active": true, "kinetic_energy": "O 72%, Fe 18%", "motion": "shifts H₂O groups"}, {"frequency_cm-1": 232, "symmetry": "Bu (⊥ b)", "relative_intensity": 3, "raman_active": false, "kinetic_energy": "O 58%, Fe 32%", "motion": "shifts H₂O groups"}, {"frequency_cm-1": 237, "symmetry": "Au (∥ b)", "relative_intensity": 1, "raman_active": false, "kinetic_energy": "O 74%", "motion": "shifts H₂O groups"}, {"frequency_cm-1": 241, "symmetry": "Ag", "relative_intensity": null, "raman_active": true, "kinetic_energy": "O 88%", "motion": "shifts H₂O groups"}, {"frequency_cm-1": 243, "symmetry": "Bg", "relative_intensity": null, "raman_active": true, "kinetic_energy": "O 63%, Fe 28%"}, {"frequency_cm-1": 248, "symmetry": "Au (∥ b)", "relative_intensity": 1, "raman_active": false, "kinetic_energy": "O 73%, Fe 21%"}, {"frequency_cm-1": 253, "symmetry": "Bu (⊥ b)", "relative_intensity": 12, "raman_active": false, "kinetic_energy": "O 50%, Fe 42%"}, {"frequency_cm-1": 256, "symmetry": "Bg", "relative_intensity": null, "raman_active": true, "kinetic_energy": "Fe 50%, O 44%"}, {"frequency_cm-1": 261, "symmetry": "Ag", "relative_intensity": null, "raman_active": true, "kinetic_energy": "O 66%, Fe 23%"}, {"frequency_cm-1": 263, "symmetry": "Au (∥ b)", "relative_intensity": 2, "raman_active": false, "kinetic_energy": "O 70%, Fe 20%"}, {"frequency_cm-1": 276, "symmetry": "Bu (⊥ b)", "relative_intensity": 4, "raman_active": false, "kinetic_energy": "O 72%, P 17%"}, {"frequency_cm-1": 276, "symmetry": "Au (∥ b)", "relative_intensity": 1, "raman_active": false, "kinetic_energy": "O 80%"}, {"frequency_cm-1": 277, "symmetry": "Bg", "relative_intensity": null, "raman_active": true, "kinetic_energy": "O 69%, Fe 17%", "motion": "shifts H₂O groups"}, {"frequency_cm-1": 285, "symmetry": "Ag", "relative_intensity": null, "raman_active": true, "kinetic_energy": "O 54%, Fe 40%"}, {"frequency_cm-1": 286, "symmetry": "Bu (⊥ b)", "relative_intensity": 1, "raman_active": false, "kinetic_energy": "O 65%, Fe 25%"}, {"frequency_cm-1": 292, "symmetry": "Bg", "relative_intensity": null, "raman_active": true, "kinetic_energy": "O 81%"}, {"frequency_cm-1": 295, "symmetry": "Au (∥ b)", "relative_intensity": 12, "raman_active": false, "kinetic_energy": "O 55%, Fe 38%"}, {"frequency_cm-1": 308, "symmetry": "Ag", "relative_intensity": null, "raman_active": true, "kinetic_energy": "O 60%, Fe 30%"}, {"frequency_cm-1": 309, "symmetry": "Bg", "relative_intensity": null, "raman_active": true, "kinetic_energy": "O 67%, Fe 17%"}, {"frequency_cm-1": 326, "symmetry": "Bu (⊥ b)", "relative_intensity": 6, "raman_active": false, "kinetic_energy": "O 66%, Fe 29%"}, {"frequency_cm-1": 332, "symmetry": "Au (∥ b)", "relative_intensity": 4, "raman_active": false, "kinetic_energy": "O 80%"}, {"frequency_cm-1": 332, "symmetry": "Bg", "relative_intensity": null, "raman_active": true, "kinetic_energy": "O 77%"}, {"frequency_cm-1": 336, "symmetry": "Bu (⊥ b)", "relative_intensity": 11, "raman_active": false, "kinetic_energy": "O 74%"}, {"frequency_cm-1": 347, "symmetry": "Ag", "relative_intensity": null, "raman_active": true, "kinetic_energy": "O 78%"}, {"frequency_cm-1": 365, "symmetry": "Au (∥ b)", "relative_intensity": 0, "raman_active": false, "kinetic_energy": "O 93%", "motion": "bends PO₄ groups"}, {"frequency_cm-1": 374, "symmetry": "Bg", "relative_intensity": null, "raman_active": true, "kinetic_energy": "O 87%", "motion": "bends PO₄ groups"}, {"frequency_cm-1": 376, "symmetry": "Ag", "relative_intensity": null, "raman_active": true, "kinetic_energy": "O 95%", "motion": "bends PO₄ groups"}, {"frequency_cm-1": 377, "symmetry": "Bu (⊥ b)", "relative_intensity": 1, "raman_active": false, "kinetic_energy": "O 95%", "motion": "bends PO₄ groups"}, {"frequency_cm-1": 414, "symmetry": "Bu (⊥ b)", "relative_intensity": 3, "raman_active": false, "kinetic_energy": "O 77%", "motion": "shifts H₂O groups"}, {"frequency_cm-1": 416, "symmetry": "Au (∥ b)", "relative_intensity": 0, "raman_active": false, "kinetic_energy": "O 76%", "motion": "shifts H₂O groups"}, {"frequency_cm-1": 417, "symmetry": "Bg", "relative_intensity": null, "raman_active": true, "kinetic_energy": "O 78%", "motion": "stretches Fe–O"}, {"frequency_cm-1": 429, "symmetry": "Ag", "relative_intensity": null, "raman_active": true, "kinetic_energy": "O 85%", "motion": "shifts H₂O groups"}, {"frequency_cm-1": 449, "symmetry": "Au (∥ b)", "relative_intensity": 1, "raman_active": false, "kinetic_energy": "O 86%"}, {"frequency_cm-1": 449, "symmetry": "Ag", "relative_intensity": null, "raman_active": true, "kinetic_energy": "O 67%, H 25%"}, {"frequency_cm-1": 461, "symmetry": "Bg", "relative_intensity": null, "raman_active": true, "kinetic_energy": "O 82%", "motion": "shifts H₂O groups"}, {"frequency_cm-1": 461, "symmetry": "Bu (⊥ b)", "relative_intensity": 2, "raman_active": false, "kinetic_energy": "O 75%", "motion": "shifts H₂O groups"}, {"frequency_cm-1": 476, "symmetry": "Bu (⊥ b)", "relative_intensity": 0, "raman_active": false, "kinetic_energy": "O 91%", "motion": "bends PO₄ groups"}, {"frequency_cm-1": 485, "symmetry": "Bg", "relative_intensity": null, "raman_active": true, "kinetic_energy": "O 87%", "motion": "bends PO₄ groups"}, {"frequency_cm-1": 495, "symmetry": "Ag", "relative_intensity": null, "raman_active": true, "kinetic_energy": "O 55%, H 38%"}, {"frequency_cm-1": 495, "symmetry": "Au (∥ b)", "relative_intensity": 0, "raman_active": false, "kinetic_energy": "O 85%"}, {"frequency_cm-1": 499, "symmetry": "Bg", "relative_intensity": null, "raman_active": true, "kinetic_energy": "H 85%", "motion": "turns H₂O groups"}, {"frequency_cm-1": 509, "symmetry": "Ag", "relative_intensity": null, "raman_active": true, "kinetic_energy": "O 54%, H 40%"}, {"frequency_cm-1": 514, "symmetry": "Bu (⊥ b)", "relative_intensity": 2, "raman_active": false, "kinetic_energy": "H 79%", "motion": "turns H₂O groups"}, {"frequency_cm-1": 526, "symmetry": "Au (∥ b)", "relative_intensity": 0, "raman_active": false, "kinetic_energy": "H 88%", "motion": "turns H₂O groups"}, {"frequency_cm-1": 538, "symmetry": "Bu (⊥ b)", "relative_intensity": 4, "raman_active": false, "kinetic_energy": "O 56%, P 27%", "motion": "bends PO₄ groups"}, {"frequency_cm-1": 543, "symmetry": "Ag", "relative_intensity": null, "raman_active": true, "kinetic_energy": "O 56%, P 27%", "motion": "bends PO₄ groups"}, {"frequency_cm-1": 549, "symmetry": "Au (∥ b)", "relative_intensity": 7, "raman_active": false, "kinetic_energy": "O 63%, P 24%", "motion": "bends PO₄ groups"}, {"frequency_cm-1": 551, "symmetry": "Bg", "relative_intensity": null, "raman_active": true, "kinetic_energy": "O 60%, P 24%", "motion": "bends PO₄ groups"}, {"frequency_cm-1": 555, "symmetry": "Au (∥ b)", "relative_intensity": 0, "raman_active": false, "kinetic_energy": "O 60%, P 25%", "motion": "bends PO₄ groups"}, {"frequency_cm-1": 560, "symmetry": "Ag", "relative_intensity": null, "raman_active": true, "kinetic_energy": "O 59%, P 21%, H 16%", "motion": "bends PO₄ groups"}, {"frequency_cm-1": 566, "symmetry": "Bu (⊥ b)", "relative_intensity": 14, "raman_active": false, "kinetic_energy": "O 59%, P 22%, H 18%", "motion": "bends PO₄ groups"}, {"frequency_cm-1": 568, "symmetry": "Ag", "relative_intensity": null, "raman_active": true, "kinetic_energy": "O 66%, P 23%", "motion": "bends PO₄ groups"}, {"frequency_cm-1": 569, "symmetry": "Bg", "relative_intensity": null, "raman_active": true, "kinetic_energy": "O 69%, P 27%", "motion": "bends PO₄ groups"}, {"frequency_cm-1": 577, "symmetry": "Bu (⊥ b)", "relative_intensity": 0, "raman_active": false, "kinetic_energy": "O 62%, P 18%, H 18%", "motion": "bends PO₄ groups"}, {"frequency_cm-1": 600, "symmetry": "Au (∥ b)", "relative_intensity": 12, "raman_active": false, "kinetic_energy": "O 63%, P 24%", "motion": "bends PO₄ groups"}, {"frequency_cm-1": 627, "symmetry": "Bg", "relative_intensity": null, "raman_active": true, "kinetic_energy": "O 64%, P 16%", "motion": "bends PO₄ groups"}, {"frequency_cm-1": 643, "symmetry": "Bg", "relative_intensity": null, "raman_active": true, "kinetic_energy": "H 89%", "motion": "turns H₂O groups"}, {"frequency_cm-1": 653, "symmetry": "Bu (⊥ b)", "relative_intensity": 3, "raman_active": false, "kinetic_energy": "H 86%", "motion": "turns H₂O groups"}, {"frequency_cm-1": 653, "symmetry": "Ag", "relative_intensity": null, "raman_active": true, "kinetic_energy": "H 87%", "motion": "turns H₂O groups"}, {"frequency_cm-1": 654, "symmetry": "Au (∥ b)", "relative_intensity": 0, "raman_active": false, "kinetic_energy": "H 92%", "motion": "turns H₂O groups"}, {"frequency_cm-1": 690, "symmetry": "Ag", "relative_intensity": null, "raman_active": true, "kinetic_energy": "H 86%", "motion": "turns H₂O groups"}, {"frequency_cm-1": 699, "symmetry": "Au (∥ b)", "relative_intensity": 8, "raman_active": false, "kinetic_energy": "H 82%, O 15%", "motion": "turns H₂O groups"}, {"frequency_cm-1": 705, "symmetry": "Bu (⊥ b)", "relative_intensity": 12, "raman_active": false, "kinetic_energy": "H 87%", "motion": "turns H₂O groups"}, {"frequency_cm-1": 727, "symmetry": "Bg", "relative_intensity": null, "raman_active": true, "kinetic_energy": "H 87%", "motion": "turns H₂O groups"}, {"frequency_cm-1": 735, "symmetry": "Bu (⊥ b)", "relative_intensity": 3, "raman_active": false, "kinetic_energy": "H 79%, O 18%", "motion": "turns H₂O groups"}, {"frequency_cm-1": 740, "symmetry": "Au (∥ b)", "relative_intensity": 3, "raman_active": false, "kinetic_energy": "H 89%", "motion": "turns H₂O groups"}, {"frequency_cm-1": 750, "symmetry": "Bg", "relative_intensity": null, "raman_active": true, "kinetic_energy": "H 81%, O 17%", "motion": "turns H₂O groups"}, {"frequency_cm-1": 766, "symmetry": "Ag", "relative_intensity": null, "raman_active": true, "kinetic_energy": "H 83%, O 16%", "motion": "turns H₂O groups"}, {"frequency_cm-1": 828, "symmetry": "Au (∥ b)", "relative_intensity": 3, "raman_active": false, "kinetic_energy": "H 89%", "motion": "turns H₂O groups"}, {"frequency_cm-1": 830, "symmetry": "Bu (⊥ b)", "relative_intensity": 9, "raman_active": false, "kinetic_energy": "H 85%", "motion": "turns H₂O groups"}, {"frequency_cm-1": 837, "symmetry": "Bg", "relative_intensity": null, "raman_active": true, "kinetic_energy": "H 88%", "motion": "turns H₂O groups"}, {"frequency_cm-1": 840, "symmetry": "Ag", "relative_intensity": null, "raman_active": true, "kinetic_energy": "H 84%, O 15%", "motion": "turns H₂O groups"}, {"frequency_cm-1": 882, "symmetry": "Au (∥ b)", "relative_intensity": 16, "raman_active": false, "kinetic_energy": "H 79%, O 19%", "motion": "turns H₂O groups"}, {"frequency_cm-1": 886, "symmetry": "Ag", "relative_intensity": null, "raman_active": true, "kinetic_energy": "H 79%, O 19%", "motion": "turns H₂O groups"}, {"frequency_cm-1": 893, "symmetry": "Bu (⊥ b)", "relative_intensity": 6, "raman_active": false, "kinetic_energy": "H 83%, O 16%", "motion": "turns H₂O groups"}, {"frequency_cm-1": 895, "symmetry": "Bg", "relative_intensity": null, "raman_active": true, "kinetic_energy": "H 84%, O 16%", "motion": "turns H₂O groups"}, {"frequency_cm-1": 978, "symmetry": "Bu (⊥ b)", "relative_intensity": 46, "raman_active": false, "kinetic_energy": "O 59%, P 33%", "motion": "stretches P–O antisymmetrically"}, {"frequency_cm-1": 978, "symmetry": "Bg", "relative_intensity": null, "raman_active": true, "kinetic_energy": "O 57%, P 40%", "motion": "stretches P–O antisymmetrically"}, {"frequency_cm-1": 979, "symmetry": "Au (∥ b)", "relative_intensity": 3, "raman_active": false, "kinetic_energy": "O 79%, P 19%", "motion": "stretches P–O"}, {"frequency_cm-1": 982, "symmetry": "Ag", "relative_intensity": null, "raman_active": true, "kinetic_energy": "O 69%, P 28%", "motion": "stretches P–O"}, {"frequency_cm-1": 987, "symmetry": "Ag", "relative_intensity": null, "raman_active": true, "kinetic_energy": "O 65%, P 33%", "motion": "stretches P–O antisymmetrically"}, {"frequency_cm-1": 988, "symmetry": "Bg", "relative_intensity": null, "raman_active": true, "kinetic_energy": "O 87%", "motion": "stretches P–O"}, {"frequency_cm-1": 988, "symmetry": "Au (∥ b)", "relative_intensity": 1, "raman_active": false, "kinetic_energy": "O 68%, P 26%", "motion": "stretches P–O"}, {"frequency_cm-1": 993, "symmetry": "Bu (⊥ b)", "relative_intensity": 49, "raman_active": false, "kinetic_energy": "O 59%, P 38%", "motion": "stretches P–O antisymmetrically"}, {"frequency_cm-1": 998, "symmetry": "Ag", "relative_intensity": null, "raman_active": true, "kinetic_energy": "O 63%, P 32%", "motion": "stretches P–O antisymmetrically"}, {"frequency_cm-1": 999, "symmetry": "Au (∥ b)", "relative_intensity": 43, "raman_active": false, "kinetic_energy": "O 56%, P 35%", "motion": "stretches P–O antisymmetrically"}, {"frequency_cm-1": 1000, "symmetry": "Bu (⊥ b)", "relative_intensity": 16, "raman_active": false, "kinetic_energy": "O 83%", "motion": "stretches P–O"}, {"frequency_cm-1": 1019, "symmetry": "Ag", "relative_intensity": null, "raman_active": true, "kinetic_energy": "O 62%, P 29%", "motion": "stretches P–O antisymmetrically"}, {"frequency_cm-1": 1024, "symmetry": "Bg", "relative_intensity": null, "raman_active": true, "kinetic_energy": "O 57%, P 36%", "motion": "stretches P–O antisymmetrically"}, {"frequency_cm-1": 1089, "symmetry": "Bg", "relative_intensity": null, "raman_active": true, "kinetic_energy": "O 62%, P 37%", "motion": "stretches P–O antisymmetrically"}, {"frequency_cm-1": 1091, "symmetry": "Au (∥ b)", "relative_intensity": 3, "raman_active": false, "kinetic_energy": "O 62%, P 38%", "motion": "stretches P–O antisymmetrically"}, {"frequency_cm-1": 1105, "symmetry": "Bu (⊥ b)", "relative_intensity": 2, "raman_active": false, "kinetic_energy": "O 59%, P 39%", "motion": "stretches P–O antisymmetrically"}, {"frequency_cm-1": 1642, "symmetry": "Au (∥ b)", "relative_intensity": 1, "raman_active": false, "kinetic_energy": "H 93%", "motion": "bends H₂O groups"}, {"frequency_cm-1": 1643, "symmetry": "Ag", "relative_intensity": null, "raman_active": true, "kinetic_energy": "H 93%", "motion": "bends H₂O groups"}, {"frequency_cm-1": 1645, "symmetry": "Bu (⊥ b)", "relative_intensity": 9, "raman_active": false, "kinetic_energy": "H 93%", "motion": "bends H₂O groups"}, {"frequency_cm-1": 1648, "symmetry": "Bg", "relative_intensity": null, "raman_active": true, "kinetic_energy": "H 93%", "motion": "bends H₂O groups"}, {"frequency_cm-1": 1651, "symmetry": "Ag", "relative_intensity": null, "raman_active": true, "kinetic_energy": "H 93%", "motion": "bends H₂O groups"}, {"frequency_cm-1": 1651, "symmetry": "Bu (⊥ b)", "relative_intensity": 7, "raman_active": false, "kinetic_energy": "H 93%", "motion": "bends H₂O groups"}, {"frequency_cm-1": 1661, "symmetry": "Au (∥ b)", "relative_intensity": 0, "raman_active": false, "kinetic_energy": "H 93%", "motion": "bends H₂O groups"}, {"frequency_cm-1": 1662, "symmetry": "Bg", "relative_intensity": null, "raman_active": true, "kinetic_energy": "H 93%", "motion": "bends H₂O groups"}, {"frequency_cm-1": 3144, "symmetry": "Au (∥ b)", "relative_intensity": 100, "raman_active": false, "kinetic_energy": "H 94%", "motion": "stretches O–H"}, {"frequency_cm-1": 3144, "symmetry": "Ag", "relative_intensity": null, "raman_active": true, "kinetic_energy": "H 94%", "motion": "stretches O–H"}, {"frequency_cm-1": 3171, "symmetry": "Bg", "relative_intensity": null, "raman_active": true, "kinetic_energy": "H 94%", "motion": "stretches O–H"}, {"frequency_cm-1": 3196, "symmetry": "Bu (⊥ b)", "relative_intensity": 14, "raman_active": false, "kinetic_energy": "H 93%", "motion": "stretches O–H"}, {"frequency_cm-1": 3334, "symmetry": "Bu (⊥ b)", "relative_intensity": 48, "raman_active": false, "kinetic_energy": "H 94%", "motion": "stretches O–H"}, {"frequency_cm-1": 3338, "symmetry": "Au (∥ b)", "relative_intensity": 18, "raman_active": false, "kinetic_energy": "H 94%", "motion": "stretches O–H"}, {"frequency_cm-1": 3338, "symmetry": "Ag", "relative_intensity": null, "raman_active": true, "kinetic_energy": "H 94%", "motion": "stretches O–H"}, {"frequency_cm-1": 3349, "symmetry": "Bg", "relative_intensity": null, "raman_active": true, "kinetic_energy": "H 94%", "motion": "stretches O–H"}, {"frequency_cm-1": 3396, "symmetry": "Ag", "relative_intensity": null, "raman_active": true, "kinetic_energy": "H 94%", "motion": "stretches O–H"}, {"frequency_cm-1": 3396, "symmetry": "Bg", "relative_intensity": null, "raman_active": true, "kinetic_energy": "H 94%", "motion": "stretches O–H"}, {"frequency_cm-1": 3396, "symmetry": "Au (∥ b)", "relative_intensity": 1, "raman_active": false, "kinetic_energy": "H 94%", "motion": "stretches O–H"}, {"frequency_cm-1": 3397, "symmetry": "Bu (⊥ b)", "relative_intensity": 89, "raman_active": false, "kinetic_energy": "H 94%", "motion": "stretches O–H"}, {"frequency_cm-1": 3518, "symmetry": "Bu (⊥ b)", "relative_intensity": 58, "raman_active": false, "kinetic_energy": "H 94%", "motion": "stretches O–H"}, {"frequency_cm-1": 3519, "symmetry": "Ag", "relative_intensity": null, "raman_active": true, "kinetic_energy": "H 94%", "motion": "stretches O–H"}, {"frequency_cm-1": 3528, "symmetry": "Bg", "relative_intensity": null, "raman_active": true, "kinetic_energy": "H 94%", "motion": "stretches O–H"}, {"frequency_cm-1": 3530, "symmetry": "Au (∥ b)", "relative_intensity": 0, "raman_active": false, "kinetic_energy": "H 94%", "motion": "stretches O–H"}]}, "ground_state": {"method": "r²SCAN+U", "program": "dft", "energy_above_hull_meV_per_atom": 0, "magnetic_order": "antiferromagnetic"}, "notes_on_the_results": {"notes": ["The second strongest line, at 3397 cm⁻¹, is 89% as strong as the strongest, so a small error could make them change places.", "The Born charges, as means over directions and each element's atoms, are 3.76 for Fe, 0.66 for H, 4.12 for P and −1.75 for O. A line's dipole needn't follow from the mean Born charges, since their principal values run from 0.27 to 1.54 for H and from −3.46 to −0.67 for O.", "A proton lies in a short hydrogen bond, which harmonic vibrations describe poorly.", "The remaining notes are on the crystal's structure and ground state.", "The crystal's relaxation moved far from the starting structure."]}, "run_times": {"this_property": ["r²SCAN+U finite-difference Γ-point phonons with their ground state (48 atoms, 45 k-points, spin-polarised): 99 min on 16 vCPUs (Intel Xeon).", "r²SCAN+U single point with Berry-phase polarisation, 73 runs (48 atoms, 72 k-points, spin-polarised): 20 s to 3.2 min each on 16 vCPUs, summing to 1.7 h.", "HSE06 single point (48 atoms, 12 k-points, spin-polarised): 80 s on 16 vCPUs (Intel Xeon).", "HSE06 DFPT permittivity and Born charges with their ground state (48 atoms, 12 k-points, further k-points of its own for the field's response, spin-polarised): 34 min on 32 vCPUs (Intel Xeon).", "Together these used 73 vCPU-hours."]}}